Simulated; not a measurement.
{"material": "amorphous Al₀.₆Ti₀.₄O₁.₇ on monolayer MoTe₂", "family": "amorphous insulators on monolayer channels", "design": {"channel": "MoTe2", "host": "Al", "guest": "Ti", "share": 0.4, "nitrogen": 0}, "what": "one periodic stack of amorphous Al₀.₆Ti₀.₄O₁.₇ and monolayer MoTe₂, with two interfaces", "formula": "Al34Mo12Ti23H8O101Te24", "method": "A stack is periodic, with one perfect trigonal prismatic sheet of 12 formula units between the two faces of a film of the insulator. The film was melted and quenched alone by the learned potential PET-MAD, with every mass set to 25 u, and four hydrogens on each face, which extra anions balance (two H₂O in an oxide). Restraints kept it within 21 Å, the anions apart, and each hydrogen on an anion near its face. That potential, with D3's dispersion, laid the sheet on the film and set the stack's height. Then r²SCAN+rVV10 relaxed its atoms for up to about eight steps at Γ, and r²SCAN at one other k-point lined up the sheet and the film's middle by the potentials at their atoms. The insulator's edges are medians over 6 cells of the glass alone, which PET-MAD quenched and r²SCAN relaxed. They are from PBE0 with 1/ε∞ of exact exchange, in one snapshot of PET-MAD's zero-point and 300 K vibrations. The sheet is cut from the 2H crystal, as r²SCAN+rVV10 relaxes that. Its edges are the free sheet's in HSE06, each moved as spin–orbit coupling moves r²SCAN's. The code is our DFT code, but for the crystal, the spin–orbit shifts and the glass's ε∞, which are VASP's.", "check_against_measurements": {"summary": "This method failed its check, against 20 barriers for holes by photoemission on MoS₂ and WS₂ of one or more layers. A change of insulator was 1.31 eV off (root mean square), where 0.5 was allowed and predicting no change gives 1.28. The values were 1.0 eV off, and the worst, one each of TiO₂ and ZnO, 2.5 eV. Three changes of channel on silica were 0.95 eV off, against 0.57. Six conduction edges by internal photoemission were from 0.4 eV too low to 1.4 eV too high. These figures are from before hydrogen was tethered to the anions in the melt. The channel's gap, which the barrier for electrons subtracts, is unchecked, as are the density, the permittivity and the bonds.", "properties": {}}, "caveats": ["The barriers rest on the dipoles of the film's faces, which the potential and the assumed amount of hydrogen set, and the standard errors leave that out. The potential feels no long-range field, and nothing keeps a film unpolarised. So a stack's barriers are for the film's middle, between faces whose own can differ by 2 eV. An insulator that is grown on a sheet may meet it quite differently, and its screening of the sheet's gap isn't included.", "A stack has a gap if r²SCAN gives it over 0.3 eV at its one k-point. The others are averaged in, and the mean is unsound if they are the majority.", "By our own rule, a cell is partly crystallised if its cations' strongest Bragg peak is over half a perfect crystal's. Glassy ones have 0.15 to 0.4 of it, and some lie between.", "The hybrid's gaps of these glasses can miss those of real films by about 2 eV either way. Silica's is 9.9 eV against a measured 8.9 (Afanas'ev and Stesmans, 2000).", "The quick quench leaves defects in some films, such as molecules of water, or silicon with under four anions."], "this_stack": {"electron_barrier_ev": 1.006, "hole_barrier_ev": 3.469, "r2scan_gap_at_one_k_point_ev": 0.691}, "mean_of_all_stacks": {"electron_barrier_ev": 0.632, "hole_barrier_ev": 3.848, "percent_with_a_gap": 100.0}, "partly_crystallised": false, "strongest_bragg_peak_of_the_cations": 0.183, "closest_pair_across_without_hydrogen": {"atoms": "Te–O", "angstrom": 2.69}, "hydrogens_on_no_anion": 0, "oxygens_with_two_or_more_hydrogens": 0, "quench_ps": 14.1, "structure_from_learned_potential": {"lattice_angstrom": [[12.271, 0.0, 0.0], [-6.135, 10.627, 0.0], [0.0, 0.0, 25.526]], "sites_fractional": [["Mo", 0.1904, 0.6884, 0.0625], ["Te", 0.8584, 0.3559, 0.9901], ["Te", 0.8543, 0.3539, 0.1314], ["Mo", 0.357, 0.0217, 0.0615], ["Te", 0.0239, 0.6893, 0.9919], ["Te", 0.0222, 0.6874, 0.1321], ["Mo", 0.1925, 0.1881, 0.0635], ["Te", 0.8565, 0.8542, 0.993], ["Te", 0.8569, 0.8561, 0.1326], ["Mo", 0.3516, 0.5175, 0.0651], ["Te", 0.0273, 0.1893, 0.9934], ["Te", 0.0231, 0.1882, 0.1326], ["Mo", 0.5216, 0.8549, 0.0627], ["Te", 0.1906, 0.5213, 0.9923], ["Te", 0.1865, 0.5212, 0.1341], ["Mo", 0.5251, 0.3582, 0.0608], ["Te", 0.19, 0.0219, 0.9918], ["Te", 0.1927, 0.0213, 0.1333], ["Mo", 0.6888, 0.6877, 0.0628], ["Te", 0.3554, 0.3558, 0.9923], ["Te", 0.3591, 0.3532, 0.134], ["Mo", 0.8561, 0.0216, 0.0623], ["Te", 0.5161, 0.683, 0.9954], ["Te", 0.5213, 0.6882, 0.1334], ["Mo", 0.6921, 0.1887, 0.0597], ["Te", 0.356, 0.8538, 0.9915], ["Te", 0.3566, 0.8568, 0.1331], ["Mo", 0.8552, 0.5213, 0.0613], ["Te", 0.5232, 0.189, 0.9905], ["Te", 0.528, 0.1917, 0.129], ["Mo", 0.0247, 0.8562, 0.0626], ["Te", 0.6903, 0.5247, 0.9904], ["Te", 0.6896, 0.5213, 0.1325], ["Mo", 0.0229, 0.3559, 0.0624], ["Te", 0.689, 0.0177, 0.9907], ["Te", 0.6896, 0.0232, 0.1319], ["Ti", 0.811, 0.5746, 0.3972], ["Al", 0.7713, 0.7748, 0.8666], ["O", 0.4163, 0.0735, 0.2247], ["Al", 0.5289, 0.185, 0.2651], ["O", 0.6789, 0.8604, 0.3474], ["O", 0.366, 0.981, 0.6554], ["O", 0.4215, 0.7166, 0.3072], ["Ti", 0.2117, 0.4261, 0.4165], ["O", 0.1058, 0.3292, 0.6875], ["O", 0.4076, 0.9239, 0.8163], ["Ti", 0.4439, 0.0556, 0.3903], ["Al", 0.8826, 0.6369, 0.8199], ["O", 0.3988, 0.3452, 0.5692], ["O", 0.6865, 0.1956, 0.4731], ["O", 0.0253, 0.5195, 0.7429], ["O", 0.871, 0.9808, 0.7405], ["Ti", 0.2153, 0.2757, 0.689], ["Al", 0.0531, 0.8007, 0.4405], ["Al", 0.9476, 0.8536, 0.6047], ["O", 0.0522, 0.774, 0.601], ["Al", 0.0608, 0.1113, 0.5821], ["O", 0.503, 0.6221, 0.4445], ["Al", 0.435, 0.2099, 0.5775], ["Ti", 0.2356, 0.1901, 0.8179], ["O", 0.8462, 0.1792, 0.7728], ["O", 0.1508, 0.157, 0.6409], ["Ti", 0.7325, 0.2214, 0.3383], ["O", 0.5326, 0.2792, 0.5167], ["O", 0.8076, 0.7308, 0.5796], ["O", 0.137, 0.5821, 0.5632], ["O", 0.4478, 0.1475, 0.3271], ["Al", 0.265, 0.5803, 0.5335], ["Ti", 0.0381, 0.9812, 0.3376], ["Al", 0.4432, 0.4903, 0.6074], ["Ti", 0.0952, 0.5825, 0.3866], ["O", 0.3465, 0.726, 0.5], ["O", 0.9304, 0.8613, 0.6722], ["O", 0.8879, 0.7214, 0.4286], ["Al", 0.5377, 0.6524, 0.511], ["O", 0.8938, 0.9858, 0.6006], ["O", 0.295, 0.783, 0.7301], ["O", 0.335, 0.1335, 0.4127], ["O", 0.938, 0.537, 0.4075], ["O", 0.1075, 0.7984, 0.726], ["O", 0.1861, 0.8843, 0.2705], ["Ti", 0.8858, 0.0504, 0.8005], ["O", 0.3871, 0.5666, 0.8677], ["O", 0.0801, 0.4266, 0.3854], ["O", 0.4668, 0.237, 0.6451], ["O", 0.8258, 0.368, 0.8264], ["Al", 0.4035, 0.7938, 0.7811], ["O", 0.2832, 0.6392, 0.4042], ["O", 0.7416, 0.0633, 0.5479], ["O", 0.517, 0.8764, 0.6113], ["Ti", 0.4903, 0.4805, 0.4067], ["Al", 0.4859, 0.1391, 0.6932], ["Al", 0.0722, 0.2554, 0.8595], ["Al", 0.7644, 0.1712, 0.7104], ["O", 0.2366, 0.3177, 0.8594], ["Al", 0.7802, 0.1346, 0.4869], ["O", 0.3802, 0.4023, 0.6693], ["O", 0.8971, 0.8681, 0.3017], ["Ti", 0.0192, 0.6308, 0.5638], ["O", 0.5023, 0.8325, 0.4124], ["O", 0.1898, 0.4424, 0.4919], ["O", 0.0845, 0.8733, 0.371], ["Al", 0.4491, 0.5743, 0.7149], ["Ti", 0.1649, 0.899, 0.5439], ["O", 0.6077, 0.0731, 0.3717], ["O", 0.078, 0.9748, 0.5724], ["Ti", 0.2343, 0.1251, 0.4759], ["O", 0.328, 0.488, 0.7602], ["Ti", 0.3453, 0.7949, 0.4411], ["O", 0.2913, 0.8764, 0.5589], ["Ti", 0.1851, 0.8225, 0.3359], ["O", 0.3183, 0.1144, 0.8411], ["O", 0.4708, 0.6269, 0.6479], ["Al", 0.9154, 0.4739, 0.6881], ["Ti", 0.9497, 0.1684, 0.4041], ["O", 0.3016, 0.1, 0.5333], ["O", 0.0354, 0.2512, 0.5794], ["Al", 0.6508, 0.9547, 0.3904], ["O", 0.3629, 0.056, 0.7424], ["Ti", 0.9329, 0.3605, 0.7867], ["Al", 0.4129, 0.0643, 0.8077], ["O", 0.4838, 0.7403, 0.7308], ["O", 0.5698, 0.308, 0.7293], ["O", 0.5046, 0.0995, 0.5693], ["Al", 0.3398, 0.1972, 0.3486], ["O", 0.944, 0.2332, 0.4745], ["O", 0.0788, 0.3858, 0.8265], ["O", 0.6634, 0.7283, 0.2511], ["Ti", 0.6984, 0.923, 0.5815], ["O", 0.7152, 0.3616, 0.351], ["O", 0.0417, 0.6661, 0.8199], ["Al", 0.8572, 0.9703, 0.6721], ["O", 0.4, 0.5661, 0.5526], ["O", 0.6719, 0.1838, 0.2745], ["Al", 0.1449, 0.6761, 0.7622], ["Al", 0.5321, 0.7887, 0.6646], ["O", 0.9684, 0.0367, 0.3836], ["Al", 0.0796, 0.2867, 0.5131], ["O", 0.8584, 0.1385, 0.6669], ["Al", 0.2714, 0.9063, 0.7102], ["O", 0.5782, 0.1975, 0.8157], ["Ti", 0.7275, 0.5694, 0.5751], ["O", 0.1117, 0.6569, 0.3232], ["O", 0.7333, 0.499, 0.7988], ["O", 0.8206, 0.9296, 0.8478], ["Al", 0.6905, 0.6053, 0.7696], ["O", 0.3863, 0.3614, 0.4563], ["O", 0.7776, 0.0406, 0.4326], ["O", 0.9425, 0.3996, 0.6374], ["O", 0.1333, 0.9552, 0.4702], ["O", 0.3467, 0.4872, 0.3725], ["O", 0.1674, 0.7534, 0.4195], ["O", 0.6429, 0.4863, 0.4169], ["O", 0.1905, 0.118, 0.3204], ["Al", 0.5461, 0.1428, 0.5035], ["O", 0.1326, 0.2571, 0.4159], ["O", 0.6962, 0.8727, 0.6559], ["Al", 0.4843, 0.3888, 0.5103], ["O", 0.5212, 0.8102, 0.8315], ["O", 0.3478, 0.9044, 0.3629], ["O", 0.6066, 0.1026, 0.7004], ["O", 0.858, 0.7124, 0.7636], ["O", 0.6484, 0.7419, 0.9102], ["O", 0.44, 0.0069, 0.459], ["O", 0.2545, 0.6474, 0.8051], ["O", 0.0597, 0.7399, 0.5061], ["O", 0.5711, 0.5351, 0.7247], ["O", 0.6479, 0.6769, 0.8175], ["O", 0.1298, 0.1725, 0.5142], ["O", 0.5848, 0.3506, 0.261], ["Al", 0.4264, 0.9503, 0.5992], ["Ti", 0.4579, 0.6767, 0.3703], ["Al", 0.9496, 0.7455, 0.7057], ["Al", 0.5388, 0.6884, 0.8598], ["Ti", 0.2651, 0.5038, 0.8198], ["O", 0.6034, 0.5486, 0.5228], ["Al", 0.9841, 0.2848, 0.6397], ["Al", 0.6886, 0.3423, 0.7779], ["O", 0.5708, 0.6187, 0.3492], ["O", 0.4559, 0.3594, 0.3482], ["O", 0.0572, 0.1238, 0.8202], ["O", 0.8879, 0.5963, 0.6755], ["Al", 0.528, 0.3895, 0.6823], ["O", 0.765, 0.6017, 0.3289], ["O", 0.6001, 0.4936, 0.6251], ["O", 0.8032, 0.3366, 0.7275], ["O", 0.6398, 0.8019, 0.5343], ["Ti", 0.727, 0.7558, 0.317], ["O", 0.8731, 0.2092, 0.3521], ["O", 0.8473, 0.5284, 0.5583], ["O", 0.2561, 0.2226, 0.7505], ["Ti", 0.6235, 0.429, 0.3218], ["O", 0.9141, 0.1777, 0.8782], ["O", 0.867, 0.7106, 0.8739], ["H", 0.4719, 0.7274, 0.2765], ["H", 0.1326, 0.832, 0.2426], ["H", 0.7229, 0.7759, 0.2237], ["H", 0.3382, 0.0135, 0.2415], ["H", 0.8775, 0.1001, 0.8976], ["H", 0.0849, 0.7069, 0.8517], ["H", 0.6252, 0.1826, 0.8422], ["H", 0.5143, 0.8706, 0.8536]]}, "structure_after_r2scan": {"lattice_angstrom": [[12.271, 0.0, 0.0], [-6.135, 10.627, 0.0], [0.0, 0.0, 25.526]], "sites_fractional": [["Mo", 0.2222, 0.7292, 0.0564], ["Te", 0.8717, 0.3991, 0.9811], ["Te", 0.872, 0.3965, 0.1289], ["Mo", 0.3563, 0.047, 0.0563], ["Te", 0.0403, 0.7301, 0.992], ["Te", 0.0395, 0.7307, 0.1203], ["Mo", 0.2237, 0.2294, 0.0554], ["Te", 0.8717, 0.8946, 0.9833], ["Te", 0.8724, 0.8997, 0.1289], ["Mo", 0.3502, 0.5418, 0.0588], ["Te", 0.0449, 0.2337, 0.9899], ["Te", 0.0403, 0.2314, 0.1182], ["Mo", 0.5375, 0.9138, 0.0581], ["Te", 0.2074, 0.564, 0.9824], ["Te", 0.2008, 0.5615, 0.1306], ["Mo", 0.5391, 0.4135, 0.0568], ["Te", 0.2058, 0.0618, 0.9821], ["Te", 0.2063, 0.0634, 0.1298], ["Mo", 0.7192, 0.73, 0.0571], ["Te", 0.3748, 0.399, 0.9829], ["Te", 0.3714, 0.3926, 0.1312], ["Mo", 0.8577, 0.0496, 0.0543], ["Te", 0.5306, 0.7267, 0.9964], ["Te", 0.5352, 0.7286, 0.1216], ["Mo", 0.7232, 0.2312, 0.0547], ["Te", 0.3728, 0.8962, 0.9829], ["Te", 0.3702, 0.896, 0.1305], ["Mo", 0.8562, 0.5481, 0.0561], ["Te", 0.5384, 0.231, 0.9917], ["Te", 0.5418, 0.2309, 0.1189], ["Mo", 0.0398, 0.9131, 0.0563], ["Te", 0.704, 0.5648, 0.9832], ["Te", 0.706, 0.5638, 0.1302], ["Mo", 0.0384, 0.4139, 0.0547], ["Te", 0.7014, 0.0602, 0.9823], ["Te", 0.7089, 0.0662, 0.1294], ["Ti", 0.8014, 0.5605, 0.4], ["Al", 0.7732, 0.7725, 0.8621], ["O", 0.4105, 0.0862, 0.2206], ["Al", 0.5219, 0.1808, 0.2649], ["O", 0.6605, 0.832, 0.3537], ["O", 0.3622, 0.9729, 0.6569], ["O", 0.4149, 0.6957, 0.3088], ["Ti", 0.2023, 0.4153, 0.4139], ["O", 0.1032, 0.3224, 0.6854], ["O", 0.4002, 0.9146, 0.8182], ["Ti", 0.4386, 0.052, 0.3944], ["Al", 0.8818, 0.6286, 0.8201], ["O", 0.3917, 0.3376, 0.573], ["O", 0.7058, 0.2102, 0.4796], ["O", 0.0256, 0.5089, 0.7432], ["O", 0.9278, 0.019, 0.7354], ["Ti", 0.2083, 0.264, 0.69], ["Al", 0.047, 0.7834, 0.4461], ["Al", 0.9453, 0.8444, 0.6051], ["O", 0.0561, 0.7662, 0.6045], ["Al", 0.0608, 0.1014, 0.5821], ["O", 0.4991, 0.612, 0.4462], ["Al", 0.4345, 0.205, 0.5816], ["Ti", 0.2356, 0.1894, 0.8222], ["O", 0.8489, 0.1741, 0.7696], ["O", 0.1513, 0.1481, 0.6403], ["Ti", 0.7215, 0.209, 0.339], ["O", 0.544, 0.2883, 0.5255], ["O", 0.8079, 0.7201, 0.5792], ["O", 0.1314, 0.5688, 0.5651], ["O", 0.436, 0.1317, 0.3269], ["Al", 0.2576, 0.5668, 0.5339], ["Ti", 0.0298, 0.9668, 0.3403], ["Al", 0.4398, 0.4835, 0.6105], ["Ti", 0.0787, 0.5651, 0.3829], ["O", 0.3348, 0.7088, 0.4987], ["O", 0.9254, 0.8477, 0.6723], ["O", 0.8833, 0.7041, 0.4336], ["Al", 0.5322, 0.6459, 0.5135], ["O", 0.8948, 0.9776, 0.6018], ["O", 0.2932, 0.7742, 0.732], ["O", 0.3221, 0.1202, 0.4121], ["O", 0.9195, 0.5097, 0.4016], ["O", 0.1052, 0.7886, 0.7269], ["O", 0.1836, 0.8829, 0.2745], ["Ti", 0.9037, 0.0564, 0.7991], ["O", 0.3894, 0.5639, 0.8694], ["O", 0.0723, 0.4139, 0.3801], ["O", 0.4596, 0.2282, 0.649], ["O", 0.8249, 0.357, 0.8262], ["Al", 0.3986, 0.7839, 0.7842], ["O", 0.2732, 0.62, 0.4015], ["O", 0.7396, 0.0534, 0.549], ["O", 0.5203, 0.8726, 0.6154], ["Ti", 0.4809, 0.4639, 0.4106], ["Al", 0.4832, 0.1319, 0.6963], ["Al", 0.069, 0.2484, 0.8711], ["Al", 0.7628, 0.1665, 0.7093], ["O", 0.2371, 0.3197, 0.8617], ["Al", 0.7804, 0.1278, 0.4887], ["O", 0.375, 0.3947, 0.6723], ["O", 0.8879, 0.8543, 0.3046], ["Ti", 0.0111, 0.6132, 0.5713], ["O", 0.4918, 0.8201, 0.4131], ["O", 0.1848, 0.4312, 0.4901], ["O", 0.0771, 0.8606, 0.3748], ["Al", 0.4451, 0.5647, 0.7176], ["Ti", 0.1629, 0.8814, 0.5477], ["O", 0.5996, 0.0601, 0.372], ["O", 0.0758, 0.963, 0.5716], ["Ti", 0.2335, 0.1107, 0.4783], ["O", 0.3258, 0.4782, 0.7633], ["Ti", 0.3263, 0.7635, 0.4369], ["O", 0.2981, 0.8715, 0.5593], ["Ti", 0.1791, 0.8148, 0.3384], ["O", 0.3228, 0.1166, 0.8429], ["O", 0.4734, 0.6216, 0.6502], ["Al", 0.9162, 0.4652, 0.6888], ["Ti", 0.9405, 0.1543, 0.4039], ["O", 0.3063, 0.0992, 0.5355], ["O", 0.0352, 0.242, 0.5782], ["Al", 0.6408, 0.9415, 0.392], ["O", 0.3603, 0.0479, 0.7446], ["Ti", 0.935, 0.3502, 0.7883], ["Al", 0.4105, 0.0577, 0.8101], ["O", 0.4806, 0.7304, 0.7335], ["O", 0.5673, 0.2993, 0.7318], ["O", 0.5093, 0.0989, 0.5729], ["Al", 0.3288, 0.1825, 0.3481], ["O", 0.9429, 0.2191, 0.4739], ["O", 0.0747, 0.3735, 0.8304], ["O", 0.6539, 0.711, 0.2538], ["Ti", 0.6962, 0.9167, 0.5853], ["O", 0.6937, 0.3435, 0.3528], ["O", 0.0399, 0.6555, 0.8204], ["Al", 0.8649, 0.9659, 0.6734], ["O", 0.3933, 0.5563, 0.5545], ["O", 0.6628, 0.1758, 0.2752], ["Al", 0.144, 0.665, 0.7639], ["Al", 0.5345, 0.7827, 0.6686], ["O", 0.9589, 0.0196, 0.3869], ["Al", 0.0794, 0.2748, 0.5118], ["O", 0.8527, 0.1358, 0.6632], ["Al", 0.2693, 0.8977, 0.7124], ["O", 0.5788, 0.1863, 0.8162], ["Ti", 0.7228, 0.5579, 0.5766], ["O", 0.1054, 0.6508, 0.3217], ["O", 0.7313, 0.4885, 0.8013], ["O", 0.8133, 0.9162, 0.832], ["Al", 0.6855, 0.5914, 0.7715], ["O", 0.3831, 0.3449, 0.4602], ["O", 0.7673, 0.0301, 0.434], ["O", 0.9452, 0.3983, 0.6355], ["O", 0.1384, 0.9376, 0.4738], ["O", 0.3446, 0.4751, 0.3749], ["O", 0.1461, 0.723, 0.4213], ["O", 0.6353, 0.4745, 0.4211], ["O", 0.1776, 0.104, 0.3215], ["Al", 0.5651, 0.1592, 0.5094], ["O", 0.124, 0.2468, 0.4138], ["O", 0.7002, 0.87, 0.6609], ["Al", 0.4794, 0.3831, 0.5155], ["O", 0.5182, 0.8047, 0.8331], ["O", 0.3336, 0.89, 0.3745], ["O", 0.6039, 0.0952, 0.7007], ["O", 0.8525, 0.6967, 0.7621], ["O", 0.6595, 0.751, 0.908], ["O", 0.4611, 0.0424, 0.462], ["O", 0.2513, 0.6363, 0.8071], ["O", 0.0545, 0.7229, 0.5114], ["O", 0.5664, 0.5233, 0.7265], ["O", 0.6418, 0.6646, 0.8176], ["O", 0.1265, 0.1586, 0.513], ["O", 0.5776, 0.3469, 0.2628], ["Al", 0.4305, 0.948, 0.6018], ["Ti", 0.4657, 0.6685, 0.3711], ["Al", 0.9487, 0.7349, 0.7057], ["Al", 0.541, 0.6863, 0.8617], ["Ti", 0.2639, 0.4926, 0.8237], ["O", 0.5969, 0.5429, 0.5259], ["Al", 0.9815, 0.2789, 0.6377], ["Al", 0.6885, 0.3327, 0.7797], ["O", 0.5665, 0.5971, 0.3498], ["O", 0.4468, 0.3438, 0.3517], ["O", 0.061, 0.1134, 0.834], ["O", 0.8928, 0.589, 0.6726], ["Al", 0.5227, 0.38, 0.6854], ["O", 0.7636, 0.5928, 0.3321], ["O", 0.5971, 0.4833, 0.6273], ["O", 0.8013, 0.3302, 0.727], ["O", 0.6341, 0.794, 0.5383], ["Ti", 0.7215, 0.7378, 0.3183], ["O", 0.8619, 0.1932, 0.3523], ["O", 0.841, 0.5155, 0.559], ["O", 0.2392, 0.2102, 0.7534], ["Ti", 0.6124, 0.4213, 0.3233], ["O", 0.901, 0.1646, 0.8715], ["O", 0.8709, 0.7119, 0.8711], ["H", 0.4523, 0.6946, 0.2756], ["H", 0.1406, 0.8343, 0.2436], ["H", 0.7021, 0.756, 0.2232], ["H", 0.3336, 0.0213, 0.2363], ["H", 0.8526, 0.0961, 0.8954], ["H", 0.0827, 0.695, 0.8527], ["H", 0.6252, 0.1691, 0.8423], ["H", 0.5165, 0.8691, 0.8543]]}, "definitions": "The barrier for holes is the channel's valence edge less the insulator's, and that for electrons is the insulator's conduction edge less the channel's. By our own rule, the glass's valence edge passes over one filled level for every 20 anions, which in oxides usually puts it 0.2 to 0.7 eV under the highest, and with nitrogen can put it further. Its conduction edge passes over up to as many empty levels that are spread over fewer than ten atoms.", "run_times": ["r²SCAN and HSE06 on the channel in our DFT code, 2 runs (3 to 12 atoms): 17 to 235 s each on 16 vCPUs (AMD EPYC, Intel Xeon).", "melt, quench and vibrations of the glass with PET-MAD, 6 runs (116 atoms): 2,642 to 3,675 s each on 4 vCPUs (AMD EPYC).", "r²SCAN relaxation of the glass in our DFT code, 6 runs (116 atoms): 158 to 396 s each on 16 vCPUs (AMD EPYC, Intel Xeon).", "levels of the glass in our DFT code, once with HSE06 and twice with dielectric-dependent PBE0, 6 runs (116 atoms): 231 to 496 s each on 16 vCPUs (AMD EPYC, Intel Xeon).", "melt and quench of the film with PET-MAD, 16 runs (166 atoms): 1,756 to 3,753 s each on 4 vCPUs (AMD EPYC, Intel Xeon).", "relaxation of the sheet on the film with PET-MAD and D3, 16 runs (202 atoms): 472 to 1,254 s each on 4 vCPUs (AMD EPYC).", "r²SCAN+rVV10 relaxation of the stack in our DFT code, 16 runs (202 atoms): 132 to 558 s each on 16 vCPUs (AMD EPYC, Intel Xeon)."]}